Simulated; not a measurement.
{"formula": "Ca3Au4In2Ga2", "space_group": "P-3m1", "property": "electric field gradients and quadrupole couplings", "method": {"name": "r²SCAN", "program": "dft", "known_error": "In our tests on 74 crystals, 83 quadrupole couplings of various elements lay typically 10% from the measured ones, and within 25% four times in five, though small ones can be far off."}, "notes": ["Spin–orbit coupling is left out, which can move the gradients at and beside Au and In. In our tests it moved some heavy elements' by next to nothing, and Bi's in Bi₂Se₃ by over half."], "caution": "Some of these results are doubtful; see the notes after them.", "values": {"sites": null}, "structure": {"cell": {"a": 4.614, "c": 13.594}, "sites": [["Ca", "1a", 0, 0, 0], ["Ca", "2c", 0, 0, 0.2637], ["Au", "2d", "1/3", "2/3", 0.1312], ["Au", "2d", "1/3", "2/3", 0.6365], ["In", "2d", "1/3", "2/3", 0.4308], ["Ga", "2d", "1/3", "2/3", 0.8547]], "relaxed_in": "r²SCAN", "starting_structure": "a calculated one from the Alexandria database"}, "ground_state": {"method": "r²SCAN", "program": "dft", "energy_above_hull_meV_per_atom": 35, "magnetic_order": "none"}, "notes_on_the_results": {"notes": ["The gradients are for atoms at rest. Vzz is the tensor's principal value of largest size, in 10²¹ V/m², and η its asymmetry. C_Q is the size of eQVzz/h, for ¹⁹⁷Au, which has spin 3/2 and Q = +547 mb (Stone, IAEA, INDC(NDS)-0833, 2021). A site's number counts its element's sites in the structure's order. None is given as a value, since a gradient at Au didn't settle.", "At Au1, Vzz = +39.9 along c and η = 0, so ¹⁹⁷Au has C_Q = 528 MHz and its NQR line at 264 MHz.", "The gradient at Au2 didn't settle, since its Vzz of about −1.92 changes by 0.82 on a coarser mesh of k-points.", "By Löwdin's projections, Au1's d orbitals hold 9.62 electrons, and dxy + dx²−y² − (dxz + dyz)/2 − dz² is −0.08, with z along the axis of Vzz. These counts move charge from anions to cations, so they compare only between sites with like neighbours, and to about 0.03 electron. A positive imbalance makes Vzz more positive, but uneven p orbitals, which aren't counted, often outweigh it.", "Vzz at other sites: Ca1 −0.60, Ca2 +1.40, In +0.30, Ga +9.69. Vzz at In is unsure, since it changes much with the k-points.", "At another element's site that isn't called unsure, a coarser mesh of k-points may change the gradient by up to a quarter, or by 0.04 × 10²¹ V/m² where it is small."]}, "run_times": {"this_property": ["r²SCAN single point with electric field gradients (11 atoms, 960 k-points, 800 eV cutoff): 45 s on 16 vCPUs (AMD EPYC).", "r²SCAN single point with electric field gradients (11 atoms, 450 k-points, 800 eV cutoff): 1.8 min on 4 vCPUs (AMD EPYC).", "r²SCAN single point (11 atoms, 432 k-points): 35 s on 4 vCPUs (AMD EPYC).", "Together these used 21 vCPU-minutes."]}}